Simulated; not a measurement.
{"property": "core-level binding energies and their shifts (XPS)", "surface": "bare GaAs(110)", "species": "What this step leaves on the surface.", "step": "Dissociative adsorption, on bare GaAs(110): H₂S dissociates at a bond to H", "equation": "H₂S → SH* + H*", "notation": "A star marks what is bound to the surface.", "molecules": ["H₂S, hydrogen sulfide"], "structure_from": "r²SCAN+rVV10 in our DFT code relaxed it, after a search with a learned potential. In that functional the step's energy is -0.95 eV, where a negative one is downhill. That doesn't show that the step occurs, and the product may have lower forms.", "series": ["Core levels after a step on several surfaces: H₂S dissociates at a bond to H, changing the surface", "Core levels after a step on bare GaAs(110): HY dissociates at a bond to H, changing the molecule HY"], "slab": "The slab was cut from the bulk crystal, with 5 atomic layers and a bare, relaxed back. The lowest 2 are held. Here its cell has 30 Ga, 30 As, S and 2 H in all, on 1.35 nm², which makes 0.74 of the added species per nm².", "definition": "A binding energy is the energy that takes one electron out of that atom's core shell, with the other electrons relaxed and the nuclei held, as in the main line of an X-ray photoelectron spectrum (XPS). It counts from the clean face's vacuum level, with the substrate's own lines held where they are on the clean face, as spectra are aligned in practice. A measured spectrum counts from the sample's Fermi level, and so lies several eV lower, so it's the distances between the lines here, the substrate's included, that compare with one. A shift is this line less the other, so that a positive one is a higher binding energy. Its initial-state part is the change in the depth of the shell's Kohn–Sham level without a hole, and its final-state part is the rest, which is negative where the hole is better screened. Satellites, multiplets and vibrations are left out.", "method": "Plane-wave PAW DFT in VASP 6.6.1, in r²SCAN, HSE06 and PBEsol, all on that one structure, with a cutoff of 450 eV, real-space projectors, Gaussian smearing of 0.05 eV, a shifted 2×2 mesh, and the Coulomb kernel cut off across the vacuum. The PAW files are Ga_d, As_GW, S_GW and H. Each energy is the difference of two self-consistent total energies, with and without the hole (ΔSCF). The hole is spherical and has no spin, and the rest of the core is frozen. The runs have no spin. The electron leaves the slab. Our own classical correction turns the thin slab, with a hole in every cell, into a thick solid with one hole. It treats the hole as a charge in a layered dielectric (after Komsa and Pasquarello, Phys. Rev. Lett. 110, 095505, 2013), whose permittivity is the slab's own answer to a field in r²SCAN. With a hole the bands' fillings are held, with few or no empty bands, so VASP's warnings of too few bands and of their order are expected. The energy is minimised until a step gains under 3 meV, or for at most 16 steps (twice, if those still gain over 30), in PBEsol from the ground state's orbitals, and then in each other functional from the last one's. That aims at the state which grows out of the ground state, though where the hole pulls an empty level down, electrons can drift into it. HSE06 took one point of that mesh, plus r²SCAN's change from there to the whole mesh. Charges are Bader's, from critic2, and count the hole's own. They're only a rough guide to a shift, since a hole makes its atom's basin swell, and the border between two atoms of one element moves easily. So a species' gain of Bader electrons overstates what the hole draws from the slab, most of all where its atom is bonded to the surface. A bond here is a distance within about 0.4 Å of the sum of two covalent radii.", "scale": "The calculation gives only differences, so each functional is made to match one measured line of each element, which no shift depends on: S 2p3/2 at 170.2 eV in H2S gas (as given by Jolly, 1980); Ga 2p3/2 at 1116.4 eV from the Fermi level in gallium (as given by the X-Ray Data Booklet), with HSE06 made to match r²SCAN on GaMe3 gas instead; As 3d5/2 at 41.7 eV from the Fermi level in arsenic (as given by the X-Ray Data Booklet), with HSE06 made to match r²SCAN on AsH3 gas instead. ", "known_errors": "Our lab check was on bare and ended faces of Si, Ge, diamond and SiC, small organic molecules on Si and Ge, and bare III–V faces. r²SCAN missed 31 measured shifts between two lines of one element in one sample by 0.12 eV on average, or 25% of their mean size (HSE06 by 0.12 eV and PBEsol by 0.14 eV), and by 0.6 at most, and had the right sign in 24 of the 25 of 0.2 eV or more. It missed 6 distances between lines of unlike elements by 0.17 eV on average, or 0.06% (HSE06 by 0.16 eV and PBEsol by 0.24 eV), and by 0.3 at most. In a change of those from one species or surface to another it missed by 0.23 eV, or 25% of the changes' mean size. That met our own marks. It had no case like this one, with such a species on this sort of substrate, so these values' errors may be larger. The scale of Ga and As is set in a metallic crystal, and carries over to other materials less well. On such scales r²SCAN's binding energies of gases were off from measurements by -0.1 to +0.1 eV for Sn, -1.2 to -0.3 eV for Ti, -1.1 to -0.3 eV for Cr, +0.3 to +0.4 eV for Fe and +0.2 to +0.9 eV for Co (at most 0.3%), and no other element was tested. A distance between such a line and another element's has that error too, and shifts between like compounds should be surer. On the molecules by which we chose the PAW files, r²SCAN's shifts differed on average from those of all-electron PySCF, whose whole core relaxes, by 0.29 eV for S (6%; 6 molecules; 0.05 eV in the final-state part alone), 0.04 eV for Ga (2%; 4 molecules; 0.29 eV in the final-state part alone) and 0.07 eV for As (3%; 3 molecules; 0.03 eV in the final-state part alone). In tests on a few insulators and semiconductors, a line moved by 0.03 eV on average and 0.16 at most with the holes twice as far apart, at the same coverage (21 holes, in PBEsol); by 0.03 eV on average and 0.10 at most with a thicker slab (9 holes, in PBEsol); by 0.01 eV on average and 0.08 at most with a finer k-mesh (15 holes, in PBEsol); by 0.03 eV on average and 0.13 at most with a cutoff of 600 eV and exact projectors (9 holes, in r²SCAN). Between our thin slabs of one compound, the distance of the substrate's own lines from each other varies by up to about 0.4 eV (0.7 in SrTiO₃). No shift of a surface species from a free molecule was checked against measurements, and such a one also has the error of the face's vacuum level. The lines are for this coverage, and include the field of the species in the other cells. In three PBEsol tests outside metals, a quarter of the coverage moved a line by 0.14 to 0.37 eV, or 14 to 27% of the species' change to the vacuum level. A line also depends on its structure: bonds 0.02 Å shorter moved one molecule's Hf 4f by 0.22 eV.", "substrate": {"about": "Its own lines are of a hole on one atom near the clean slab's middle, which is only 4 Å under its outermost atoms, moved by their initial-state shifts to the mean of that element's atoms there.", "binding_energy_eV": {"Ga 2p3/2": {"r²SCAN": 1121.82, "HSE06": 1121.84, "PBEsol": 1121.66}, "As 3d5/2": {"r²SCAN": 45.7, "HSE06": 45.74, "PBEsol": 45.76}}, "electronic_permittivity_in_the_slab's_middle_in_r²SCAN": 11.7, "change_of_the_vacuum_level_from_the_clean_face's_in_r²SCAN_eV": 0.22}, "lines": [{"line": "S 2p3/2", "atom": "S1", "which_is": "S in SH, bonded to H, and to Ga of the surface", "atoms_like_it_with_itself": 1, "bond_lengths_ang": {"H": [1.35], "surface Ga": [2.23]}, "height_over_the_clean_face's_outermost_heavy_atom_ang": 1.7, "binding_energy_eV": {"r²SCAN": 166.32, "HSE06": 166.29, "PBEsol": 166.38}, "shifts": [{"from": "free H2S's S bonded to 2 H", "eV": {"r²SCAN": -3.88, "HSE06": -3.91, "PBEsol": -3.82}, "initial-state_part_in_r²SCAN_eV": -0.74, "final-state_part_in_r²SCAN_eV": -3.14}], "in_r²SCAN": {"bader_charge_without_and_with_the_hole_e": [-0.46, -0.28], "species'_gain_of_bader_electrons_with_the_hole": 0.45, "correction_for_the_hole's_images_already_included_eV": 2.3}}, {"line": "Ga 2p3/2", "atom": "Ga2", "which_is": "surface Ga bonded to 3 As, and to S of the species", "atoms_like_it_with_itself": 1, "bond_lengths_ang": {"As": [2.43, 2.46, 2.55], "species S": [2.23]}, "height_over_the_clean_face's_outermost_heavy_atom_ang": -0.2, "binding_energy_eV": {"r²SCAN": 1121.75, "HSE06": 1121.77, "PBEsol": 1121.61}, "shifts": [{"from": "the substrate's own line", "eV": {"r²SCAN": -0.07, "HSE06": -0.07, "PBEsol": -0.05}, "initial-state_part_in_r²SCAN_eV": -0.37, "final-state_part_in_r²SCAN_eV": 0.3}], "in_r²SCAN": {"bader_charge_without_and_with_the_hole_e": [0.87, 0.86], "correction_for_the_hole's_images_already_included_eV": 2.11}}, {"line": "As 3d5/2", "atom": "As3", "which_is": "surface As bonded to H and 3 Ga", "atoms_like_it_with_itself": 1, "bond_lengths_ang": {"H": [1.51], "Ga": [2.43, 2.46, 2.55]}, "height_over_the_clean_face's_outermost_heavy_atom_ang": -0.4, "binding_energy_eV": {"r²SCAN": 46.32, "HSE06": 46.35, "PBEsol": 46.3}, "shifts": [{"from": "the substrate's own line", "eV": {"r²SCAN": 0.62, "HSE06": 0.62, "PBEsol": 0.54}, "initial-state_part_in_r²SCAN_eV": 0.24, "final-state_part_in_r²SCAN_eV": 0.38}], "in_r²SCAN": {"bader_charge_without_and_with_the_hole_e": [-0.28, -0.37], "correction_for_the_hole's_images_already_included_eV": 2.08}}], "agreement_of_the_functionals": {"shifts_whose_sign_they_agree_on": 2, "shifts_whose_sign_they_disagree_on": 0, "other_shifts_within_0.1_eV_of_zero_in_one_or_more": 1, "their_mean_span": "0.06 eV, or 4% of the shifts' mean size"}, "clean_face's_top_atoms'_binding_energies_in_r²SCAN_eV": ["As bonded to 3 Ga, 0.0 Å deep: 45.49", "Ga bonded to 3 As, 0.7 Å deep: 1122.11"], "structure": {"about": "In Å, with z along the outward normal. The atoms with lines are numbered, and the rest of the species and the slab's nearest atoms follow.", "cell_ang": [[11.98, 0.0, 0.0], [0.0, 11.295, 0.0], [0.0, 0.0, 21.0]], "atoms": ["S1 0.00 0.00 0.00", "Ga2 0.09 1.14 -1.92", "As3 -2.08 2.44 -2.11", "H -0.95 -0.87 -0.42", "H -2.26 3.39 -0.95", "Ga -4.28 1.46 -2.43", "As 1.89 2.78 -1.72", "Ga -2.11 3.98 -4.03", "As -0.11 -0.26 -3.94", "As -2.12 -2.95 -1.76"]}, "run_times": ["the ground state of a slab in VASP, in PBEsol and then r²SCAN, with its answer to a field (63 atoms): 892 s on 16 vCPUs (AMD EPYC).", "the ground state of a slab in VASP, in PBEsol and then r²SCAN and then HSE06 (63 atoms): 1,227 s on 16 vCPUs (AMD EPYC).", "a core hole of a slab in VASP, in PBEsol and then r²SCAN, 3 runs (63 atoms): 359 to 419 s each on 16 vCPUs (AMD EPYC, Intel Xeon).", "a core hole of a slab in VASP, in PBEsol and then r²SCAN and then HSE06, 3 runs (63 atoms): 700 to 847 s each on 16 vCPUs (AMD EPYC)."]}